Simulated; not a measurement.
{"formula": "TmMgGa", "space_group": "P-62m", "property": "Seebeck coefficient against doping and temperature", "of": {"carriers": "electrons"}, "method": {"name": "Boltzmann equation at a constant relaxation time, on r²SCAN's bands with spin–orbit coupling", "program": "VASP 6.6.1 and BoltzTraP2 26.3.1", "known_error": "In our tests on six undoped semimetals at 300 K, it had the wrong sign in four, and missed the measured coefficients by 9 to 177 μV/K. In later tests with our DFT code on ScAs and WSi₂, whose bands overlap by over 1 eV, it had the right signs, and missed their small coefficients by up to 7 μV/K. Our only test on a doped crystal whose bands overlap by over 0.1 eV in r²SCAN was Cu₃SbSe₄, which is really a semiconductor, and there it missed measured coefficients by up to 340 μV/K."}, "notes": ["The bands are VASP's, with its own PAW files, since our DFT code can't give spin–orbit coupling with the PAW files that we made to hold 4f in the core. So their gap without the coupling can differ from the ground state's.", "Each mass is that of one parabolic band with as many electrons and the same conductivity or Seebeck coefficient. Those are of the electrons alone, and count the undoped crystal's own among them.", "The values without an axis are for grains of all orientations side by side.", "While one sign of carrier conducts, the coefficient depends on how the relaxation time changes with energy, and not on its length. The second set of values has scattering in proportion to the density of states, which in doped crystals missed measurements by more, nearly always falling short, and sometimes had the wrong sign. Among undoped semimetals it had the measured sign in CoSi, NbP, NbAs, TaAs and ScAs, but on r²SCAN's bands not in Fe₂VAl.", "Doping only moves the Fermi level in the static crystal's bands, which is crude at 10²¹ per cm³. Phonon drag and polarons are left out, and whether the crystal can be so doped or so heated isn't calculated.", "The remaining notes are on the crystal's structure and ground state.", "Tm is calculated as trivalent, with its 4f electrons held in the core, so their moment and levels are left out. Its PAW file is pslibrary's, regenerated with an added f projector that was set by agreement with VASP."], "caution": "Some of these results are doubtful; see the notes after them.", "values": {"net_doping_per_cm3": [1e+18, 1e+19, 1e+20, 1e+21], "seebeck_coefficient_microvolt_per_K": {"300 K": [-18, -18, -19, -22], "600 K": [-34, -34, -36, -43], "900 K": [-38, -39, -42, -55]}, "seebeck_coefficient_with_scattering_by_density_of_states_microvolt_per_K": {"300 K": [9, 9, 12, 25], "600 K": [11, 11, 15, 35], "900 K": [8, 8, 11, 32]}, "seebeck_coefficient_by_axis_microvolt_per_K": {"a": {"300 K": [-10, -11, -13, -29], "600 K": [-26, -27, -30, -55], "900 K": [-37, -38, -42, -66]}, "c": {"300 K": [-24, -24, -24, -15], "600 K": [-41, -41, -41, -32], "900 K": [-39, -40, -42, -43]}}, "conductivity_over_relaxation_time_1e18_per_ohm_m_s": {"300 K": [66, 66, 69, 98], "600 K": [67, 67, 70, 95], "900 K": [70, 70, 72, 93]}, "conductivity_over_relaxation_time_by_axis_1e18_per_ohm_m_s": {"a": {"300 K": [46, 46, 47, 67], "600 K": [48, 48, 49, 68], "900 K": [51, 51, 53, 69]}, "c": {"300 K": [110, 110, 110, 160], "600 K": [100, 110, 110, 150], "900 K": [110, 110, 110, 140]}}, "undoped_seebeck_coefficient_microvolt_per_K": {"300 K": -18, "600 K": -34, "900 K": -38}, "undoped_seebeck_coefficient_with_scattering_by_density_of_states_microvolt_per_K": {"300 K": 9, "600 K": 11, "900 K": 8}, "undoped_seebeck_coefficient_by_axis_microvolt_per_K": {"a": {"300 K": -10, "600 K": -26, "900 K": -37}, "c": {"300 K": -24, "600 K": -41, "900 K": -39}}, "undoped_conductivity_over_relaxation_time_1e18_per_ohm_m_s": {"300 K": 66, "600 K": 67, "900 K": 70}, "undoped_conductivity_over_relaxation_time_by_axis_1e18_per_ohm_m_s": {"a": {"300 K": 46, "600 K": 48, "900 K": 51}, "c": {"300 K": 110, "600 K": 100, "900 K": 110}}, "undoped_carriers_of_each_sign_per_cm3": {"300 K": 3.2e+20, "600 K": 3.7e+20, "900 K": 4.7e+20}, "fermi_level_above_the_conduction_band_bottom_eV": {"300 K": [0.29, 0.29, 0.31, 0.43], "600 K": [0.28, 0.28, 0.29, 0.41], "900 K": [0.26, 0.26, 0.27, 0.38]}, "conductivity_mass_in_electron_masses": {"300 K": [0.22, 0.22, 0.24, 0.39], "600 K": [0.26, 0.26, 0.27, 0.42], "900 K": [0.33, 0.33, 0.34, 0.47]}, "seebeck_mass_in_electron_masses": {"300 K": [0.67, 0.68, 0.73, 1.1], "600 K": [0.82, 0.82, 0.86, 1.2], "900 K": [0.98, 0.98, 1.0, 1.3]}, "highest_power_factor_over_relaxation_time_1e10_W_per_m_K2_s": {"300 K": 4.6, "600 K": 17, "900 K": 28}, "doping_at_that_power_factor_per_cm3": {"300 K": 1e+21, "600 K": 1e+21, "900 K": 1e+21}, "seebeck_coefficient_at_that_power_factor_microvolt_per_K": {"300 K": -22, "600 K": -43, "900 K": -55}, "overlap_of_these_bands_eV": 0.75}, "structure": {"cell": {"a": 7.16, "c": 4.376}, "sites": [["Tm", "3f", 0.4279, 0, 0], ["Mg", "3g", 0.7565, 0, 0.5], ["Ga", "1a", 0, 0, 0], ["Ga", "2d", "1/3", "2/3", 0.5]], "relaxed_in": "r²SCAN", "starting_structure": "a measured one from the Crystallography Open Database"}, "ground_state": {"method": "r²SCAN", "program": "our DFT code", "energy_above_hull_meV_per_atom": 0, "magnetic_order_without_4f_moments": "none"}, "notes_on_the_results": {"notes": ["The undoped crystal's own electrons and holes change the coefficient by 10 μV/K or more up to 10²¹ per cm³ at 300 K, up to 10²¹ at 600 K and up to 10²¹ at 900 K, and the second set's often at heavier doping and lower temperature too. Those values hang on the overlap, and on giving electrons and holes the same relaxation time. r²SCAN can close a real gap. In our DFT code and without spin–orbit coupling, HSE06 gives these bands no gap.", "The bands have an overlap of 0.75 eV, against an overlap of 0.71 eV without spin–orbit coupling. A narrow gap or an overlap can change much with the method, and these results with it. The 4f electrons of Tm are held in the core. That leaves out their moments, which would scatter the carriers, and their levels, which may lie in the gap and trap them.", "Within 0.3 eV of their bottom, the conduction bands have minima at A (one valley), at A (one valley, 0.07 eV higher), at a point near k = (0.22, 0.18, 0) (4 valleys, in one spin–orbit branch, 0.12 eV higher) and at a point near k = (0.22, 0.18, 0) (6 valleys, in one spin–orbit branch, 0.12 eV higher). Here k is in the reciprocal axes of the conventional cell. Valleys with a barrier of under 15 meV between them count as one. Where the coupling parts the spins, a valley that is named for a point may lie beside it.", "BoltzTraP2 interpolated the bands from 654 k-points that symmetry leaves distinct, and misses further points in and around the overlap by about 2 meV.", "If the real crystal has a gap, even HSE06 may leave it too narrow or closed, since the structure was relaxed without one, which can move the bonds that set it.", "The undoped values hang on the overlap, and the coefficient above all on the assumption that electrons and holes have the same relaxation time. At 300, 600 and 900 K the two sets disagree even in its sign, so the bands alone don't settle it.", "The highest power factor is sought among the dopings of 10¹⁷ to 10²¹ per cm³ that give the coefficient the carriers' own sign, and leave the Fermi level within 0.5 eV of the overlap. At 300, 600 and 900 K it is still rising at one of those limits. At 300, 600 and 900 K its coefficient is under 100 μV/K in size, so the carriers' own conduction of heat would leave a poor thermoelectric."]}, "run_times": {"this_property": ["VASP, r²SCAN single point, 2 runs (9 atoms): 1.7 min (45 k-points, light settings) and 6.6 min (324 k-points) on 4 vCPUs (AMD EPYC).", "VASP, r²SCAN single point with band energies (9 atoms, 324 k-points, bands at 78 k-points): 3.6 min on 16 vCPUs (AMD EPYC).", "VASP, r²SCAN+SOC single point with band energies, 4 runs (9 atoms, 360 k-points): from 27 min (bands at 30 k-points) to 67 min (bands at 247 k-points) on 16 vCPUs (Intel Xeon), summing to 3.7 h.", "BoltzTraP2, band interpolation and Boltzmann transport (9 atoms, 24 bands, 654 irreducible k-points): 38 s on 4 vCPUs (AMD EPYC).", "BoltzTraP2, band interpolation and search for valleys (9 atoms, 24 bands, 654 irreducible k-points): 27 s on 4 vCPUs (AMD EPYC).", "Together these used 61 vCPU-hours."]}}